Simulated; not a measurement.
{"formula": "TaW7", "space_group": "P4/mmm", "property": "surface energy and work function", "of": {"face": "(0 0 1)", "terminations": ["2 W, with 2 W at 1.58 Å and 2 W at 3.16 Å beneath it as cut", "TaW, with 2 W at 1.61 Å beneath it as cut"]}, "method": {"name": "r²SCAN on a slab", "program": "dft", "known_error": "In our r²SCAN tests, work functions were 0.2 eV too low on average and up to 0.7 (37 faces of 16 crystals), and five elements' mean surface energies within 21% of measurement; compounds' are untested."}, "notes": ["The surface stress is rough: in our test on one face of a metal, it went from 0.8 to 1.9 N/m with the mesh and the thickness.", "The cut breaks 34.6 W–W (2.77 to 3.22 Å) and 24.7 Ta–W (2.77 to 3.19 Å) bonds per nm², for the two new faces together.", "The slab's two sides differ, so its energy and stress are their means, and any pair of numbers is in the order of the terminations.", "The slab is bare and stoichiometric. A learned potential (PET-OMat) chose its cut and starting positions, from which r²SCAN relaxed it, with its middle held. A reconstruction may have been missed, and no other thickness was tried.", "The values leave out spin–orbit coupling."], "structure": {"cell": {"a": 4.498, "c": 6.374}, "sites": [["Ta", "1a", 0, 0, 0], ["W", "1b", 0, 0, 0.5], ["W", "1c", 0.5, 0.5, 0], ["W", "1d", 0.5, 0.5, 0.5], ["W", "4i", 0, 0.5, 0.2524]], "relaxed_in": "r²SCAN", "starting_structure": "a calculated one from the Open Quantum Materials Database", "slab": {"atoms": 16, "thickness_A": 12.7, "surface_cell": {"a": 4.5, "b": 4.5, "gamma": 90.0}}}, "values": {"mean_surface_energy_J_per_m2": 4.34, "work_function_eV": [4.08, 3.99], "mean_tensile_surface_stress_averaged_over_directions_N_per_m": 3.3, "outer_atoms_move_out_from_slab_middle_A": [{"W": -0.15}, {"Ta": -0.01, "W": -0.22}]}, "ground_state": {"method": "r²SCAN", "program": "dft", "energy_above_hull_meV_per_atom": 2, "magnetic_order": "none"}, "notes_on_the_results": {"notes": ["Another cut of this face gives 4.25 J/m²."]}, "run_times": {"this_property": ["The learned potential PET-OMat, first guess at the structure, which DFT may not use (8 atoms): 9 s on 4 vCPUs (AMD EPYC).", "The learned potential PET-OMat, screening and relaxations of candidate slabs, 4 runs (at most 112 atoms): from 16 s (1 face) to 87 s (13 faces) on 16 vCPUs, summing to 2.8 min.", "r²SCAN relaxation in a fixed cell (24 atoms, 54 k-points, cell with vacuum, 5 steps): 4 s on one H100 GPU.", "r²SCAN relaxation in a fixed cell, 5 runs (cell with vacuum): from 15 s (16 atoms, 81 k-points, 4 steps) to 2.1 min (48 atoms, 25 k-points, 6 steps) on 16 vCPUs (AMD EPYC), summing to 6.0 min.", "r²SCAN single point, 5 runs: from 23 s (8 atoms, 1,755 k-points) to 2.8 min (24 atoms, 117 k-points, cell with vacuum) on 4 vCPUs, summing to 5.7 min.", "r²SCAN single point, 6 runs: from 20 s (16 atoms, 1,001 k-points) to 1.7 min (48 atoms, 49 k-points, cell with vacuum) on 16 vCPUs (AMD EPYC), summing to 5.7 min.", "Together these used 4.3 vCPU-hours and 4 s of an H100.", "These runs were for 6 cuts of its faces together."]}}